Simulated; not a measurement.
{"formula": "BaCdOTe", "space_group": "P6_3mc", "property": "relaxed structure and formation energy", "method": {"name": "r²SCAN+rVV10", "program": "dft"}, "notes": ["A learned potential took the relaxation's first steps, and DFT finished it. No distortion of lower symmetry was looked for, except any that an order of spins or orbitals brings, so the crystal may be unstable against one.", "The values with spin–orbit coupling rest on a further run, with no atom moved. All the others leave it out.", "The hull is built from a list of measured and predicted phases of these elements, in the same method. Most of those were relaxed by a learned potential and then loosely by DFT, which in a few left the potential's cell as it was.", "The formation energy is relative to bcc Ba, hcp Cd, O₂ molecules and trigonal Te.", "Our list of phases has no other structure of this formula, so none was compared.", "The gap of an oxide of Zn, Cd, In or tetravalent Sn in r²SCAN+rVV10 is often half the real one.", "With spin–orbit coupling a gap in r²SCAN+rVV10 is usually too narrow, so it needn't be nearer the real one than the gap without."], "values": {"formation_energy_eV_per_atom": -1.756, "energy_above_hull_meV_per_atom": 0, "cohesive_energy_eV_per_atom": 3.98, "band_gap_eV": 2.11, "gap_is_direct": true, "least_direct_gap_eV": 2.11, "density_g_per_cm3": 5.87, "volume_Å3_per_atom": 27.83, "magnetic_order": "none", "formation_energy_with_spin_orbit_eV_per_atom": -1.752, "band_gap_with_spin_orbit_eV": 1.87, "least_direct_gap_with_spin_orbit_eV": 1.87, "dimensions_of_bonding": 3, "is_polar": true, "nearest_neighbours_Å": {"Cd–O": 2.12, "Ba–O": 2.62, "Cd–Te": 2.82}, "neighbours": {"Ba": "3 O at 2.62 Å, 3 Te at 3.70 Å and 3 Cd at 3.72 Å [1 more Te at 3.86 Å]", "Cd": "1 O at 2.12 Å and 3 Te at 2.82 Å [CdOTe₃ tetrahedron, angles 104 to 115°]", "O": "1 Cd at 2.12 Å and 3 Ba at 2.62 Å", "Te": "3 Cd at 2.82 Å and 3 Ba at 3.70 Å"}, "lowest_mixture_of_other_formulas": [{"formula": "BaCdO2", "space_group": "Pnma", "share_of_atoms": 0.5, "formation_energy_eV_per_atom": -2.118, "structure_is_from": "the Materials Project"}, {"formula": "Ba2CdTe3", "space_group": "Pnma", "share_of_atoms": 0.375, "formation_energy_eV_per_atom": -1.588, "structure_is_from": "the Materials Project"}, {"formula": "CdTe", "space_group": "F-43m", "share_of_atoms": 0.125, "formation_energy_eV_per_atom": -0.517, "structure_is_from": "the Materials Project"}], "energy_above_that_mixture_meV_per_atom": -37}, "structure": {"cell": {"a": 4.436, "c": 13.067}, "sites": [["Ba", "2b", "1/3", "2/3", 0], ["Cd", "2a", 0, 0, 0.2062], ["O", "2a", 0, 0, 0.0438], ["Te", "2b", "1/3", "2/3", 0.2957]], "relaxed_in": "r²SCAN+rVV10", "before_relaxation": {"source": "a calculated one from the Alexandria database", "space_group": "P6_3mc", "cell": {"a": 4.494, "c": 13.451}, "sites": [["Ba", "2b", "1/3", "2/3", 0], ["Cd", "2a", 0, 0, 0.2056], ["O", "2a", 0, 0, 0.0445], ["Te", "2b", "1/3", "2/3", 0.2936]]}}, "notes_on_the_results": {"notes": ["Through its 3 O and 3 Te, Ba shares edges with 6 Ba and 3 Cd, and corners with 6 Cd. Through its 1 O and 3 Te, Cd shares edges with 3 Ba, and corners with 6 Ba and 6 Cd (Cd–Te–Cd 104°).", "The relaxed crystal is itself among the listed phases, one from Alexandria.", "No moments survive from a start with parallel spins.", "The band gap is direct, at Γ."], "on_the_method": {"known_error": "On compounds with a large volume per atom in our tests, it missed measured formation enthalpies by 0.06 eV per atom and volumes by 1.7% on average. Its competing phases and elements may have used any of our builds. Put on one zero, their energies agreed within 0.13 meV per atom in nine of ten, but about one magnetic run in fifty ended in another state."}}, "run_times": {"relaxation_and_ground_state": ["The learned potential PET-MAD, first guess at the structure, which DFT may not use (8 atoms): 12 s on 4 vCPUs (Intel Xeon).", "r²SCAN+rVV10 single point, 3 runs (8 atoms): from 5 s (50 k-points) to 16 s (50 k-points, spin-polarised) on 4 vCPUs (Intel Xeon 6975P-C), summing to 35 s.", "r²SCAN+rVV10 relaxation (8 atoms, 50 k-points, 5 steps): 18 s on 4 vCPUs (Intel Xeon Platinum 8488C).", "r²SCAN+rVV10 single point with band energies, 2 runs (8 atoms, 50 k-points): 10 s (bands at 3 k-points) and 11 s (bands at 48 k-points) on 4 vCPUs.", "r²SCAN+rVV10+SOC single point with band energies, 2 runs (8 atoms, 50 k-points): 44 s (bands at 6 k-points) and 48 s (with a search for the band edges over many further k-points) on 4 vCPUs (Intel Xeon).", "Together these used 12 vCPU-minutes."]}}